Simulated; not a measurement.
{"material": "amorphous Ti₅₄Sr₂₂Zr₁₅Hf₉ oxide", "family": "amorphous high-κ oxides", "design": {"base": "Ti", "second": "Zr", "second_percent": 15, "third": "Hf", "third_percent": 9, "fourth": "Sr", "fourth_percent": 22, "nitrogen": 0}, "nominal_atomic_percent": {"Hf": 3.24, "O": 64.03, "Sr": 7.91, "Ti": 19.42, "Zr": 5.4}, "method": "One cell of this glass, which learned potentials quenched from the melt and DFT then relaxed. One cell's values scatter about the glass's. Springs kept the hot anions from pairing. So fast a quench leaves more disorder than a real glass has, and the composition may really crystallise or unmix. VASP then calculated the cells in r²SCAN+rVV10 at one k-point, without spin. A cell counts as relaxed if no force is over 0.15 eV/Å. A learned potential proposes how the ions follow a strain or a field, and directions in which it slides are pinned. That can leave one cell's modulus a fifth too high. The moduli are Voigt's averages, an upper bound. Neighbours are counted within 1.32 times the cation's usual distance to its three nearest anions, and their means are over the cations. The mean bond length averages each kind of bond's median. The formation energy is from the elements' crystals and molecules, whose runs had their own cutoff and k-meshes, with no correction. The electrons' responses are plain r²SCAN's. The spectrum is of independent electrons on a finer mesh, with the empty bands raised by HSE06's shift. Tauc's line is fitted where α is 30,000 to 200,000 per cm, and no gap is given where it ends well below the cells' lowest transitions. The index is at 633 nm, from ε∞ in a finite field, with that spectrum's dispersion.", "check_against_measurements": {"summary": "Against measurements on dense films and bulk glasses of oxides and oxynitrides, this method's mean error, and its root-mean-square error in a change, were: density 1% low and 5% (45 cases); Young's modulus 18% low and 21% (29 cases); index 1% high and 3% (34 cases); dielectric constant κ 3% low and 37% (76 cases); Tauc gap 13% low and 23% (31 cases, and 1 with no value). Over amorphous materials of all sorts, they were 1% high and 2% for 50 bond lengths, and 1% high and 13% for 53 coordination numbers. No formation energy or thermal conductivity was compared.", "properties": {"density": {"bar": "met", "least_change_taken_as_resolved": "12%"}, "Young's modulus": {"bar": "missed, with an error in a change of 21% (23% among films), against a bar of 11% and 64% for predicting no change", "least_change_taken_as_resolved": "26%"}, "refractive index": {"bar": "missed, with an error in a change of 4.1% among films, against a bar of 3.5% and 19% for predicting no change", "least_change_taken_as_resolved": "7%"}, "dielectric constant κ": {"bar": "missed, with an error in a change of 37% (45% among films), against a bar of 15% and 90% for predicting no change", "least_change_taken_as_resolved": "57%"}, "Tauc gap": {"bar": "missed, with an error in a change of 23%, against a bar of 9% and 39% for predicting no change", "least_change_taken_as_resolved": "26%"}, "mean bond length": {"bar": "missed, with an error in a change of 2.7% among films, against a bar of 2% and 22% for predicting no change", "least_change_taken_as_resolved": "4%"}, "mean coordination number": {"bar": "missed, with an error in a change of 13% (15% among films), against a bar of 10% and 69% for predicting no change", "least_change_taken_as_resolved": "17%"}}}, "atoms_in_the_cell": {"Hf": 3, "O": 66, "Sr": 8, "Ti": 20, "Zr": 6}, "density_g_per_cm3": 4.87, "youngs_modulus_gpa": 128.479, "mean_coordination": 6.216, "mean_bond_length_angstrom": 2.149, "formation_energy_ev_per_atom": -3.463, "bulk_modulus_gpa": 114.354, "shear_modulus_gpa": 48.935, "failures": [], "structure_from_the_learned_potential": {"cubic_cell_side_angstrom": 10.897, "positions_angstrom": {"Hf": [[8.963, 9.432, 8.261], [1.768, 7.983, 1.08], [7.352, 6.706, 9.114]], "O": [[8.931, 6.484, 2.705], [2.026, 10.536, 8.15], [0.801, 3.974, 3.302], [7.705, 8.639, 9.688], [5.261, 10.637, 5.828], [10.789, 8.717, 8.65], [9.388, 2.759, 9.475], [5.705, 6.896, 7.777], [9.989, 0.225, 3.587], [10.306, 4.567, 1.13], [10.6, 5.702, 4.694], [5.88, 4.718, 4.426], [5.879, 9.236, 1.102], [4.876, 4.014, 1.899], [0.652, 0.96, 10.116], [0.777, 2.23, 5.553], [1.597, 4.44, 6.248], [3.57, 7.773, 2.149], [9.706, 8.088, 5.221], [9.634, 4.159, 6.564], [2.995, 5.865, 8.597], [0.511, 8.925, 2.775], [2.477, 6.699, 4.893], [5.936, 2.267, 0.075], [1.4, 1.321, 2.559], [3.422, 10.295, 3.274], [0.956, 6.592, 2.584], [3.862, 3.715, 10.159], [7.105, 4.422, 9.404], [5.453, 6.991, 10.351], [10.009, 10.398, 0.836], [7.995, 5.901, 5.127], [6.379, 6.761, 2.255], [8.295, 7.613, 7.461], [9.24, 5.595, 8.583], [0.627, 7.014, 6.75], [7.745, 0.701, 4.543], [9.376, 3.181, 4.142], [7.16, 2.889, 3.073], [2.607, 6.16, 0.454], [0.672, 4.744, 9.642], [7.982, 2.327, 6.972], [2.072, 3.461, 0.908], [8.403, 6.255, 10.843], [5.661, 1.227, 7.91], [4.174, 5.302, 6.328], [4.646, 9.698, 8.537], [9.896, 2.013, 1.45], [3.103, 2.299, 7.51], [3.444, 3.151, 4.251], [2.967, 0.9, 5.426], [7.822, 8.897, 3.644], [7.815, 10.277, 6.734], [6.952, 4.678, 6.942], [5.944, 2.353, 5.315], [1.401, 9.26, 5.435], [0.026, 7.25, 0.162], [10.354, 10.314, 6.77], [3.59, 0.828, 10.562], [2.775, 8.669, 10.228], [5.867, 7.427, 4.925], [7.685, 0.571, 1.735], [8.796, 0.215, 9.407], [2.871, 8.049, 7.226], [4.529, 1.596, 2.512], [1.69, 10.083, 0.94]], "Sr": [[6.236, 10.864, 10.129], [7.191, 4.381, 0.996], [3.025, 5.306, 2.889], [5.072, 3.644, 8.188], [5.94, 10.514, 3.159], [3.822, 8.708, 4.972], [8.596, 8.439, 1.098], [0.109, 1.573, 7.782]], "Ti": [[5.171, 7.652, 1.194], [10.421, 5.516, 2.738], [10.82, 3.795, 5.128], [2.266, 10.631, 10.174], [1.08, 9.06, 7.291], [4.344, 2.543, 0.619], [2.559, 2.771, 5.851], [10.202, 5.744, 10.428], [8.526, 1.49, 2.916], [0.285, 10.626, 2.185], [3.022, 1.025, 3.519], [6.694, 0.903, 6.343], [0.662, 2.968, 1.793], [5.848, 5.974, 6.08], [9.829, 1.077, 10.642], [7.389, 7.144, 3.805], [8.417, 3.764, 8.338], [2.412, 4.888, 10.152], [5.302, 3.195, 3.532], [2.43, 6.06, 6.695]], "Zr": [[7.648, 3.644, 5.25], [9.091, 10.038, 5.09], [9.553, 6.332, 6.547], [0.695, 7.659, 4.499], [3.949, 0.317, 7.298], [4.102, 7.801, 8.861]]}}, "structure_relaxed_by_dft": {"cubic_cell_side_angstrom": 10.899, "positions_angstrom": {"Hf": [[8.949, 9.427, 8.254], [1.776, 7.986, 1.087], [7.352, 6.699, 9.11]], "O": [[8.947, 6.514, 2.708], [2.028, 10.532, 8.152], [0.809, 3.969, 3.298], [7.701, 8.634, 9.69], [5.258, 10.641, 5.829], [10.787, 8.726, 8.662], [9.389, 2.743, 9.472], [5.706, 6.894, 7.784], [9.988, 0.22, 3.577], [10.312, 4.57, 1.13], [10.61, 5.698, 4.689], [5.878, 4.724, 4.431], [5.866, 9.235, 1.103], [4.874, 4.017, 1.901], [0.648, 0.938, 10.119], [0.775, 2.232, 5.56], [1.595, 4.442, 6.242], [3.565, 7.777, 2.173], [9.696, 8.077, 5.21], [9.626, 4.151, 6.545], [2.999, 5.863, 8.602], [0.535, 8.921, 2.78], [2.473, 6.702, 4.896], [5.938, 2.267, 0.083], [1.399, 1.324, 2.564], [3.418, 10.302, 3.277], [0.962, 6.585, 2.579], [3.884, 3.732, 10.165], [7.111, 4.432, 9.407], [5.467, 6.979, 10.363], [10.022, 10.399, 0.848], [7.989, 5.905, 5.115], [6.385, 6.772, 2.253], [8.301, 7.61, 7.465], [9.253, 5.587, 8.579], [0.623, 7.009, 6.753], [7.753, 0.718, 4.542], [9.374, 3.198, 4.119], [7.158, 2.89, 3.07], [2.645, 6.168, 0.457], [0.68, 4.751, 9.657], [7.971, 2.331, 6.976], [2.071, 3.472, 0.902], [8.413, 6.259, 10.847], [5.66, 1.232, 7.908], [4.173, 5.312, 6.336], [4.633, 9.698, 8.556], [9.898, 2.025, 1.445], [3.105, 2.298, 7.52], [3.447, 3.161, 4.262], [2.965, 0.909, 5.431], [7.817, 8.92, 3.639], [7.81, 10.278, 6.724], [6.966, 4.701, 6.943], [5.941, 2.356, 5.313], [1.39, 9.257, 5.444], [0.029, 7.258, 0.168], [10.343, 10.295, 6.777], [3.584, 0.837, 10.569], [2.78, 8.66, 10.24], [5.868, 7.431, 4.916], [7.694, 0.571, 1.726], [8.789, 0.195, 9.421], [2.872, 8.037, 7.234], [4.52, 1.607, 2.518], [1.691, 10.08, 0.935]], "Sr": [[6.246, 10.86, 10.135], [7.178, 4.401, 0.986], [3.028, 5.308, 2.905], [5.082, 3.653, 8.186], [5.936, 10.536, 3.139], [3.821, 8.709, 4.973], [8.588, 8.455, 1.094], [0.104, 1.54, 7.776]], "Ti": [[5.157, 7.645, 1.198], [10.419, 5.52, 2.736], [10.823, 3.791, 5.12], [2.274, 10.62, 10.173], [1.076, 9.046, 7.302], [4.343, 2.546, 0.62], [2.561, 2.779, 5.862], [10.209, 5.747, 10.432], [8.529, 1.502, 2.913], [0.303, 10.623, 2.194], [3.019, 1.035, 3.531], [6.691, 0.897, 6.338], [0.658, 2.972, 1.785], [5.854, 5.978, 6.07], [9.827, 1.063, 10.649], [7.402, 7.157, 3.803], [8.428, 3.763, 8.336], [2.424, 4.892, 10.161], [5.303, 3.2, 3.536], [2.432, 6.064, 6.702]], "Zr": [[7.648, 3.638, 5.249], [9.091, 10.039, 5.076], [9.553, 6.33, 6.538], [0.693, 7.655, 4.493], [3.951, 0.32, 7.309], [4.11, 7.786, 8.872]]}}, "run_times": ["melt and quench on the learned potential PET-MAD-S 1.6 (with VASP's single points, to correct its pressure), 6 runs (97 to 103 atoms): 6,710 to 7,670 s each on 4 vCPUs (AMD EPYC).", "r²SCAN+rVV10 relaxation in VASP, 6 runs (97 to 103 atoms): 359 to 2,051 s each on 16 vCPUs (AMD EPYC, Intel Xeon).", "r²SCAN response to a field in VASP, 4 runs (97 to 100 atoms): 945 to 2,311 s each on 16 vCPUs (AMD EPYC, Intel Xeon).", "r²SCAN+rVV10 force constants in VASP, 4 runs (97 to 100 atoms): 783 to 1,167 s each on 16 vCPUs (AMD EPYC, Intel Xeon).", "r²SCAN+rVV10 elastic constants in VASP, 6 runs (97 to 103 atoms): 1,172 to 2,139 s each on 16 vCPUs (AMD EPYC, Intel Xeon).", "HSE06 levels in VASP, 4 runs (97 to 100 atoms): 304 to 682 s each on 16 vCPUs (AMD EPYC).", "r²SCAN optical spectrum in VASP, 4 runs (97 to 100 atoms): 961 to 1,418 s each on 16 vCPUs (AMD EPYC)."]}